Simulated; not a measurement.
{"formula": "Dy2CuB8O16", "space_group": "P2_1/c", "property": "vacancy", "of": {"defect": "O vacancy", "site": ["O", "4e", 0.2254, 0.0922, 0.3508], "charge": 0}, "method": {"name": "r²SCAN supercell, relaxed in a fixed cell", "program": "our DFT code", "known_error": "In 25 pure metals the vacancy's energy was 0.3 eV from the measured one on average and up to 1.1 eV off, and O's in twelve oxides 0.8 eV and up to 1.9; no alloy or metallic compound was checked, and of magnetic compounds only two oxides, whose O vacancies were 0.3 and 0.9 eV too high."}, "notes": ["It is in a ferromagnetic supercell of 108 atoms that repeats every 10.4 Å.", "The 4f electrons of Dy are held in the core, so a vacancy's electrons or holes can't change their number here. If they do in the real crystal, the vacancy takes less energy.", "In the compound the chemical potential of O is at most its element's, and wherever it is lower, the vacancy costs less by as much.", "This functional tends to spread electrons that may really be localised, with a distortion and a deep level, and no starting structure was made to localise a single one.", "Only the neutral defect was calculated, though in a crystal with a gap a charged one may cost less.", "An element's sites are numbered in the order in which the structure lists them.", "The remaining notes are on the crystal's structure and ground state.", "Dy is calculated as trivalent, with its 4f electrons held in the core, so their moment and levels are left out. Its PAW file is pslibrary's, regenerated with an added f projector that was set by agreement with VASP.", "r²SCAN can choose the wrong magnetic order, or give one to a crystal that really has none."], "caution": "Some of these results are doubtful; see the notes after them.", "values": {"formation_energy_with_its_atom_put_in_its_element_eV": 5.15, "the_same_with_no_atom_moved_eV": 7.07, "element_as": "O₂ molecules", "change_of_net_moment_without_4f_moments_muB": null}, "structure": {"cell": {"a": 10.203, "b": 8.424, "c": 6.149, "beta": 90.28}, "sites": [["Dy", "4e", 0.3179, 0.0057, 0.0042], ["Cu", "2a", 0, 0, 0], ["B", "4e", 0.1187, 0.1915, 0.3835], ["B", "4e", 0.126, 0.6938, 0.1208], ["B", "4e", 0.3061, 0.0031, 0.505], ["B", "4e", 0.5, 0.6825, 0.8855], ["O", "4e", 0.0039, 0.6252, 0.1494], ["O", "4e", 0.1366, 0.156, 0.9383], ["O", "4e", 0.1416, 0.6537, 0.5652], ["O", "4e", 0.2254, 0.0922, 0.3508], ["O", "4e", 0.2339, 0.5962, 0.157], ["O", "4e", 0.3794, 0.1098, 0.6526], ["O", "4e", 0.3894, 0.5887, 0.8563], ["O", "4e", 0.4938, 0.6628, 0.4365]], "relaxed_in": "r²SCAN", "starting_structure": "a measured one from the Crystallography Open Database"}, "ground_state": {"method": "r²SCAN", "program": "our DFT code", "energy_above_hull_meV_per_atom": 23, "magnetic_order_without_4f_moments": "ferromagnetic", "kind_of_order_is_decided_in_this_method": false}, "notes_on_the_results": {"notes": ["Of the sites that DFT relaxed, the cheapest is O4.", "Relaxing moves the nearest atoms: 2 B by 0.26 to 0.38 Å outwards. The distances that shorten by 0.4 Å or more, to under 3.6 Å, are 1 B–O from 2.76 to 1.46 Å, 2 Dy–O from 3.70 to 3.13 Å, 2 Dy–O from 3.70 to 3.25 Å, 1 B–B from 3.23 to 2.43 Å, 1 O–O from 2.93 to 2.36 Å, 1 B–O from 3.17 to 2.72 Å and 16 more, which may include new bonds. One further O atom moves by 1.0 Å.", "The crystal's gap in r²SCAN is 1.82 eV, and the vacancy leaves 19.0 electrons in it, about 0.8 eV above the valence band (from 0.3 to 1.4 eV in this cell), and 2.0 electrons in the conduction band or near it. Further filled levels lie up to about 0.3 eV above the valence band. Electrons or holes crowd the band of so small a cell, and an estimate of that, 0.64 eV, has been taken off the energy. Even so, the vacancy's energy can lie 0.5 eV from a lone one's.", "A learned potential (PET-OMat) gave DFT its first guesses, and found no other low minimum by pushing the atoms around this vacancy. Also relaxed: O2 from a pushed guess, 0.66 eV higher (its largest move is O's 1.63 Å, its shortest new contact is B–Cu at 2.20 Å and its highest filled level lies about 2.2 eV above the valence band); O2 from its first guess, 0.87 eV higher (its largest move is O's 0.65 Å, its shortest new contact is B–Cu at 2.30 Å and its highest filled level lies about 0.9 eV above the valence band); O3, 0.89 eV higher (its largest move is O's 0.63 Å, its shortest new contact is B–Cu at 2.31 Å and its highest filled level lies about 0.9 eV above the valence band); O4 from the undistorted crystal, 1.04 eV higher. Further sites were relaxed only with that potential, which puts O1, O5, O6 and 2 more higher, though it can misrank them.", "The net moment changed by −2.82 μB, which can't be trusted, since so small a cell shares the vacancy's electrons or holes between the two spins.", "The remaining notes are on the crystal's structure and ground state.", "The magnetic order is undecided, since the lowest states are too close to rank with confidence.", "The gap depends on the order: in r²SCAN and on the same k-points, another state, with opposed spins and no net moment, has a gap that is 0.08 eV wider.", "Without a U, the gap in r²SCAN of a compound with moments on an open d shell can be several times too narrow."]}, "run_times": {"this_property": ["The learned potential PET-OMat, relaxations of a supercell with a vacancy (107 atoms, 8 defect positions): 2.5 min on 16 vCPUs (Intel Xeon).", "Our DFT code, r²SCAN relaxation in a fixed cell, 10 runs (9 k-points, spin-polarised): from 84 s (108 atoms, 7 steps) to 3.1 min (107 atoms, 8 steps) on 16 vCPUs, summing to 21 min.", "Our DFT code, r²SCAN single point, 11 runs (spin-polarised): from 11 s (54 atoms, 18 k-points) to 1.7 min (108 atoms, 16 k-points) on 16 vCPUs (AMD EPYC), summing to 10 min.", "Together these used 8.9 vCPU-hours.", "Its runs, timed or not, include those on the perfect crystal, but not any shared ones behind its element's energy."]}}